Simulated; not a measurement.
{"formula": "AlCrMoO6", "space_group": "P4_2nm", "property": "magnetic ordering temperature, exchange couplings and magnons", "method": {"name": "r²SCAN+U (U = 1 eV on Cr and 2.7 eV on Mo) fit to collinear orders' energies, with a classical Monte Carlo", "program": "The DFT code and UppASD 6.0.2", "known_error": "On oxides and fluorides with a U it was mostly too low, and came within a quarter of the measured ordering temperature for 7 of 9 in our first test but only 1 of 11 in a second, where it gave 0.1 to 2 times the measured one, and it was far too high for a ferromagnetic iodide."}, "notes": ["These values belong to the calculated collinear order, which may well not be the real one, and another order would have others.", "The couplings are from the energies of collinear orders, with the relaxed crystal held. 14 runs were made, in cells of up to 36 atoms. The k-meshes have 24 to 75 points.", "The magnons are from linear spin-wave theory without anisotropy.", "The Curie–Weiss temperature is much rougher than an ordering temperature, and can have the wrong sign where couplings compete.", "A coupling's neighbours are the number of such pairs that an atom of its first site has, on average.", "With the same couplings, quantum spins S would have mean-field and Curie–Weiss temperatures (S + 1)/S times as large as these classical ones.", "With a U the couplings and magnons may still be too strong. Classical spins order too low, which can hide that in the temperature.", "The remaining notes are on the crystal's structure and ground state.", "In our tests on oxides, the gap in r²SCAN with a U missed measured ones by 0.5 eV on average, and was about as often too wide as too narrow.", "r²SCAN+U can choose the wrong magnetic order, or give one to a crystal that really has none."], "values": {"neel_temperature_K": 6.1, "mean_field_temperature_K": 11, "curie_weiss_temperature_K": -14, "model_keeps_the_order": true, "magnon_bandwidth_meV": 2.3, "fastest_magnon_speed_km_per_s": 1.3, "slowest_magnon_speed_km_per_s": 0.52, "mean_spins_with_what_they_induce_μB": {"Cr": 3.0}, "chief_couplings": [{"pair": "Cr–Cr", "distance_Å": 4.53, "neighbours": 4, "spins": "parallel", "J_meV": 0.04}, {"pair": "Cr–Cr", "distance_Å": 5.41, "neighbours": 4, "spins": "opposed", "J_meV": -0.81}, {"pair": "Cr–Cr", "distance_Å": 5.41, "neighbours": 4, "spins": "opposed", "J_meV": 0.02}, {"pair": "Cr–Cr", "distance_Å": 6.41, "neighbours": 2, "spins": "parallel", "J_meV": -0.23}, {"pair": "Cr–Cr", "distance_Å": 8.72, "neighbours": 2, "spins": "parallel", "J_meV": -0.03}]}, "structure": {"cell": {"a": 4.533, "c": 8.722}, "sites": [["Al", "2a", 0, 0, 0], ["Cr", "2a", 0, 0, 0.3298], ["Mo", "2a", 0, 0, 0.663], ["O", "4c", 0.191, 0.191, 0.8325], ["O", "4c", 0.1969, 0.1969, 0.1598], ["O", "4c", 0.2025, 0.2025, 0.5061]], "relaxed_in": "r²SCAN+U (U = 1 eV on Cr and 2.7 eV on Mo)", "starting_structure": "a calculated one from the Alexandria database"}, "ground_state": {"method": "r²SCAN+U", "program": "dft", "energy_above_hull_meV_per_atom": 33, "magnetic_order": "antiferromagnetic"}, "notes_on_the_results": {"notes": ["They are fitted to E = −Σ J e·e over pairs of unit vectors, so a positive J favours parallel spins. There are 5 couplings, out to 8.7 Å, which take in those of longer bonds. The fit has no separate term for 3 bonds within that reach, the shortest at 6.41 Å, so their couplings are either missing or taken in by others. The fit misses the energies by 0.01 meV per spin, where those energies span 3.3 meV per spin.", "All of one atom's couplings add up to: Cr +2.79 meV. In such a sum each counts as positive where it favours this order. In the model, parallel spins lie 3.1 meV per spin above this order, with the structure held.", "In the model this order is stable against every small turn, so no spiral, canting or other order lies lower."]}, "run_times": {"this_property": ["r²SCAN+U single point, 9 runs (spin-polarised): from 22 s (18 atoms, 75 k-points) to 41 s (36 atoms, 32 k-points) on 4 vCPUs (AMD EPYC), summing to 4.8 min.", "r²SCAN+U single point, 5 runs (36 atoms, spin-polarised): from 17 s (24 k-points) to 19 s (32 k-points) on 16 vCPUs (AMD EPYC), summing to 91 s.", "UppASD, classical Heisenberg Monte Carlo temperature scan with the model's ground state and spin waves (2 spins and 16 couplings per cell, supercells of some thousands of spins): 22 s on 16 vCPUs (AMD EPYC).", "Together these used 49 vCPU-minutes."]}}